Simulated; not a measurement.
{"formula": "Mn2CrTiTe6", "space_group": "R3", "property": "orbital make-up of the electronic states", "method": {"name": "r²SCAN+rVV10, with Löwdin's projections of the states", "program": "our DFT code", "known_error": "In our tests on 61 crystals, our DFT code and VASP agreed within 0.05 eV on a centre and 1 point on a share nine times in ten, but another choice of orbitals often changes a share by 10 to 60% of itself, and typically moves a centre by 0.1 eV, or by 0.3 for an early metal's d and 0.7 for a metal's p."}, "notes": ["Our DFT code projects the states on free atoms' orbitals, made orthogonal by Löwdin's method, and our own script averages over energy, so counts and shares are approximate.", "A shell's centre is the mean energy of the middle 80% of its filled states, over all its element's atoms, and its marks are the means around their 10% and 90% points. Its count includes its share of the bonds, so a formally empty shell has one too.", "Energies are from the Fermi level, and states are counted down to −12 eV, or −17 for Cr 3d, Ti 3d, Te 5s and Te 5p. A shell may have gaps between its marks, so its centre is a mean and needn't be a level. Weight in a distant band can pull a mark far out, and the centre too.", "Densities of states are of both spins, and are converged to about 5%, except beside narrow peaks and in dips. Those at the Fermi level are averaged over about 0.1 eV, so beside a steep edge they take in its tail.", "The rest of the states lies in shells that aren't named, such as most elements' outer s, or in no orbital, as between the atoms. Most metals' empty p shells aren't projected on, so their neighbours' counts and shares take in part of that weight.", "These states are calculated without spin–orbit coupling, which would split Te 5p.", "The remaining notes are on the crystal's structure and ground state.", "r²SCAN+rVV10 can give a metal moments that are too large, or that the real one lacks, and can choose the wrong order."], "structure": {"cell": {"a": 7.012, "c": 18.3}, "sites": [["Mn", "3a", 0, 0, 0], ["Mn", "3a", 0, 0, 0.4987], ["Cr", "3a", 0, 0, 0.1802], ["Ti", "3a", 0, 0, 0.6776], ["Te", "9b", -0.0019, 0.6753, 0.5903], ["Te", "9b", 0.0143, 0.3426, 0.758]], "relaxed_in": "r²SCAN+rVV10", "starting_structure": "a calculated one from the Alexandria database"}, "values": {"filled_shells": {"Mn 3d": {"electrons_per_atom": 5.4, "centre_eV": -3.62, "lower_mark_eV": -4.7, "upper_mark_eV": -1.8}, "Cr 3d": {"electrons_per_atom": 4.9, "centre_eV": -2.29, "lower_mark_eV": -4.2, "upper_mark_eV": -1.1}, "Ti 3d": {"electrons_per_atom": 2.8, "centre_eV": -2.05, "lower_mark_eV": -5.6, "upper_mark_eV": -0.3}, "Te 5s": {"electrons_per_atom": 1.8, "centre_eV": -11.36, "lower_mark_eV": -12.2, "upper_mark_eV": -9.1}, "Te 5p": {"electrons_per_atom": 4.6, "centre_eV": -2.96, "lower_mark_eV": -5.1, "upper_mark_eV": -0.9}}, "states_at_the_fermi_level_per_eV_per_atom": 0.35, "mean_states_per_eV_per_atom_in_ranges_from_the_fermi_level": {"−1.5 to 0 eV": 0.59, "−0.3 to 0 eV": 0.39, "0 to 0.3 eV": 0.29, "0 to 1.5 eV": 0.67}, "shares_at_the_fermi_level_percent": {"Te 5p": 51, "Ti 3d": 27, "Mn 3d": 9, "Cr 3d": 6, "Te 5s": 2, "the rest": 4}, "states_at_the_fermi_level_per_eV_per_atom_of_its_element": {"Mn 3d": 0.16, "Cr 3d": 0.22, "Ti 3d": 0.96, "Te 5s": 0.012, "Te 5p": 0.3}}, "ground_state": {"method": "r²SCAN+rVV10", "program": "our DFT code", "energy_above_hull_meV_per_atom": 57, "magnetic_order": "ferromagnetic"}, "notes_on_the_results": {"notes": ["Within 1.5 eV of the Fermi level the density of states, per eV and atom and averaged over about 0.1 eV, is highest (1.15) at the upper end of that range. Within 1.5 eV of the Fermi level it is lowest (0.20) at +0.35 eV."]}, "run_times": {"this_property": ["Our DFT code, r²SCAN+rVV10 single point with density of states (10 atoms, 6×6×6 k-mesh, 12×12×12 k-mesh for the density of states, spin-polarised): 2.6 min on 16 vCPUs (AMD EPYC)."]}}